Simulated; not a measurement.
{"material": "amorphous Zn₄₄In₃₀Ga₁₅Al₁₁ oxide", "family": "amorphous oxide semiconductors", "design": {"base": "Zn", "second": "In", "second_percent": 30, "third": "Al", "third_percent": 11, "fourth": "Ga", "fourth_percent": 15}, "nominal_atomic_percent": {"Al": 4.82, "Ga": 6.58, "In": 13.16, "O": 56.14, "Zn": 19.3}, "method": "One cell of this glass, which learned potentials quenched from the melt and DFT then relaxed. One cell's values scatter about the glass's. Springs kept the hot anions from pairing. So fast a quench leaves more disorder than a real glass has, and the composition may really crystallise or unmix. VASP then calculated the cells in r²SCAN+rVV10 at one k-point, without spin. A cell counts as relaxed if no force is over 0.15 eV/Å. A learned potential proposes how the ions follow a strain or a field, and directions in which it slides are pinned. That can leave one cell's modulus a fifth too high. The moduli are Voigt's averages, an upper bound. Neighbours are counted within 1.32 times the cation's usual distance to its three nearest anions, and their means are over the cations. The mean bond length averages each kind of bond's median. The formation energy is from the elements' crystals and molecules, whose runs had their own cutoff and k-meshes, with no correction. The electrons' responses are plain r²SCAN's. The spectrum is of independent electrons on a finer mesh, with the empty bands raised by HSE06's shift. Tauc's line is fitted where α is 30,000 to 200,000 per cm, and no gap is given where it ends well below the cells' lowest transitions. The index is at 633 nm, from ε∞ in a finite field, with that spectrum's dispersion.", "check_against_measurements": {"summary": "Against measurements on dense films and bulk glasses of oxides and oxynitrides, this method's mean error, and its root-mean-square error in a change, were: density 1% low and 5% (45 cases); Young's modulus 18% low and 21% (29 cases); index 1% high and 3% (34 cases); dielectric constant κ 3% low and 37% (76 cases); Tauc gap 13% low and 23% (31 cases, and 1 with no value). Over amorphous materials of all sorts, they were 1% high and 2% for 50 bond lengths, and 1% high and 13% for 53 coordination numbers. No formation energy or thermal conductivity was compared.", "properties": {"density": {"bar": "met", "least_change_taken_as_resolved": "12%"}, "Young's modulus": {"bar": "missed, with an error in a change of 21% (23% among films), against a bar of 11% and 64% for predicting no change", "least_change_taken_as_resolved": "26%"}, "refractive index": {"bar": "missed, with an error in a change of 4.1% among films, against a bar of 3.5% and 19% for predicting no change", "least_change_taken_as_resolved": "7%"}, "dielectric constant κ": {"bar": "missed, with an error in a change of 37% (45% among films), against a bar of 15% and 90% for predicting no change", "least_change_taken_as_resolved": "57%"}, "mean bond length": {"bar": "missed, with an error in a change of 2.7% among films, against a bar of 2% and 22% for predicting no change", "least_change_taken_as_resolved": "4%"}, "mean coordination number": {"bar": "missed, with an error in a change of 13% (15% among films), against a bar of 10% and 69% for predicting no change", "least_change_taken_as_resolved": "17%"}}}, "atoms_in_the_cell": {"Al": 5, "Ga": 7, "In": 14, "O": 58, "Zn": 19}, "density_g_per_cm3": 5.62, "youngs_modulus_gpa": 99.7, "mean_coordination": 4.578, "mean_bond_length_angstrom": 2.006, "formation_energy_ev_per_atom": -1.895, "bulk_modulus_gpa": 104.208, "shear_modulus_gpa": 37.187, "failures": [], "structure_from_the_learned_potential": {"cubic_cell_side_angstrom": 10.949, "positions_angstrom": {"Al": [[7.716, 3.753, 0.223], [0.748, 6.309, 8.696], [3.818, 0.239, 4.153], [9.778, 2.258, 5.567], [9.971, 9.689, 1.285]], "Ga": [[1.638, 3.313, 5.564], [4.849, 9.655, 10.664], [1.653, 7.876, 5.149], [10.561, 2.132, 10.874], [10.347, 5.515, 5.602], [9.324, 0.364, 8.361], [2.534, 8.708, 8.175]], "In": [[3.278, 6.865, 10.708], [4.605, 8.592, 5.18], [5.242, 0.09, 7.386], [8.902, 7.554, 3.46], [6.876, 5.521, 6.424], [6.467, 7.132, 0.901], [2.689, 9.339, 1.993], [1.764, 5.932, 2.715], [7.957, 4.594, 3.339], [6.438, 2.133, 4.837], [1.564, 0.118, 10.182], [8.797, 1.497, 2.736], [4.821, 1.613, 10.793], [8.713, 5.566, 9.041]], "O": [[7.298, 0.507, 3.812], [10.761, 3.743, 5.784], [10.259, 9.064, 2.91], [3.635, 5.081, 3.021], [1.719, 1.852, 6.694], [7.63, 3.097, 1.838], [5.915, 10.934, 0.826], [7.766, 7.148, 7.966], [9.504, 5.75, 2.414], [7.653, 5.512, 10.837], [6.26, 4.252, 4.806], [9.445, 8.458, 0.12], [3.985, 2.917, 1.255], [2.909, 7.692, 6.601], [1.778, 7.433, 1.12], [0.911, 8.085, 8.863], [8.739, 10.917, 1.291], [7.3, 8.338, 2.406], [10.726, 6.367, 7.206], [2.148, 10.469, 8.28], [1.688, 3.117, 3.779], [5.295, 5.766, 7.928], [1.355, 2.232, 10.25], [9.122, 8.611, 5.357], [2.727, 4.284, 6.622], [10.53, 5.999, 9.954], [3.798, 3.108, 9.49], [7.955, 4.232, 7.691], [10.374, 0.571, 9.834], [5.905, 9.114, 6.943], [2.359, 5.783, 9.066], [2.274, 0.047, 3.337], [2.814, 7.95, 3.754], [6.504, 8.531, 10.16], [3.289, 10.698, 0.39], [9.211, 1.578, 7.036], [9.399, 3.531, 10.603], [4.439, 8.278, 0.99], [6.323, 5.608, 2.391], [9.169, 9.506, 7.99], [10.619, 1.941, 1.756], [0.775, 9.346, 5.84], [0.732, 9.878, 0.766], [5.777, 6.941, 5.243], [0.71, 6.379, 4.55], [4.788, 9.865, 3.52], [3.956, 8.303, 9.255], [3.728, 10.572, 5.86], [4.846, 0.096, 9.337], [8.528, 2.854, 4.469], [6.472, 3.019, 10.138], [4.493, 1.824, 4.129], [4.912, 5.665, 10.888], [6.041, 1.865, 6.848], [1.288, 4.714, 1.1], [10.457, 1.003, 4.479], [7.629, 0.664, 9.031], [8.64, 5.885, 5.02]], "Zn": [[3.481, 3.091, 3.154], [8.347, 8.615, 9.53], [3.449, 5.841, 7.359], [0.337, 7.974, 10.827], [7.548, 0.186, 10.808], [5.261, 4.436, 9.368], [6.519, 10.127, 2.607], [10.434, 8.381, 7.065], [5.114, 5.703, 4.001], [4.985, 4.54, 1.507], [2.692, 2.808, 8.037], [0.957, 1.427, 3.084], [2.461, 3.586, 0.09], [10.211, 10.061, 4.583], [7.398, 2.434, 8.158], [5.767, 7.647, 8.484], [1.806, 0.005, 6.418], [7.739, 8.735, 6.608], [10.344, 5.074, 0.792]]}}, "structure_relaxed_by_dft": {"cubic_cell_side_angstrom": 10.915, "positions_angstrom": {"Al": [[7.697, 3.736, 0.198], [0.765, 6.293, 8.67], [3.813, 0.264, 4.133], [9.755, 2.253, 5.544], [9.976, 9.653, 1.288]], "Ga": [[1.625, 3.313, 5.557], [4.848, 9.622, 10.656], [1.662, 7.839, 5.131], [10.553, 2.135, 10.772], [10.302, 5.502, 5.589], [9.303, 0.353, 8.336], [2.541, 8.676, 8.161]], "In": [[3.266, 6.838, 10.738], [4.59, 8.58, 5.147], [5.123, 0.11, 7.362], [8.899, 7.536, 3.448], [6.846, 5.525, 6.386], [6.466, 7.108, 0.893], [2.663, 9.292, 2.011], [1.605, 5.69, 2.708], [7.939, 4.59, 3.328], [6.434, 2.136, 4.834], [1.585, 0.092, 10.144], [8.814, 1.503, 2.728], [4.807, 1.607, 10.762], [8.689, 5.535, 8.981]], "O": [[7.313, 0.522, 3.816], [10.709, 3.736, 5.771], [10.274, 9.025, 2.91], [3.599, 5.11, 2.958], [1.623, 1.824, 6.648], [7.663, 3.092, 1.818], [5.909, 10.913, 0.845], [7.739, 7.123, 7.931], [9.574, 5.705, 2.443], [7.693, 5.503, 10.824], [6.222, 4.248, 4.778], [9.429, 8.407, 0.151], [3.962, 2.907, 1.252], [2.897, 7.646, 6.603], [1.75, 7.316, 1.205], [0.925, 8.064, 8.874], [8.745, 10.879, 1.311], [7.297, 8.305, 2.398], [10.693, 6.353, 7.192], [2.208, 10.456, 8.24], [1.663, 3.249, 3.739], [5.283, 5.751, 7.885], [1.363, 2.248, 10.034], [9.067, 8.615, 5.332], [2.586, 4.274, 6.734], [10.492, 5.975, 9.904], [3.79, 3.074, 9.44], [7.927, 4.212, 7.632], [10.373, 0.519, 9.813], [5.844, 9.096, 6.939], [2.362, 5.756, 9.1], [2.273, 0.097, 3.312], [2.872, 8.025, 3.805], [6.493, 8.504, 10.146], [3.284, 10.681, 0.412], [9.193, 1.545, 6.995], [9.351, 3.495, 10.478], [4.418, 8.249, 1.029], [6.318, 5.579, 2.366], [9.125, 9.463, 7.972], [10.631, 1.948, 1.689], [0.753, 9.299, 5.832], [0.774, 9.811, 0.774], [5.768, 6.934, 5.203], [0.713, 6.347, 4.534], [4.82, 9.888, 3.519], [3.945, 8.273, 9.271], [3.688, 10.551, 5.828], [4.862, 0.092, 9.327], [8.514, 2.869, 4.45], [6.435, 3.024, 10.109], [4.468, 1.858, 4.159], [4.93, 5.665, 10.828], [6.032, 1.834, 6.831], [1.212, 4.582, 1.027], [10.436, 1.026, 4.416], [7.633, 0.689, 9.036], [8.6, 5.89, 4.999]], "Zn": [[3.5, 3.116, 3.157], [8.338, 8.564, 9.519], [3.437, 5.809, 7.355], [0.345, 7.872, 10.847], [7.541, 0.183, 10.8], [5.217, 4.414, 9.302], [6.54, 10.106, 2.609], [10.369, 8.346, 7.033], [5.082, 5.715, 3.953], [4.965, 4.528, 1.473], [2.452, 2.762, 8.136], [0.99, 1.492, 3.039], [2.475, 3.588, 0.018], [10.185, 10.049, 4.57], [7.366, 2.422, 8.141], [5.737, 7.633, 8.467], [1.768, 10.903, 6.375], [7.682, 8.748, 6.592], [10.246, 5.048, 0.737]]}}, "run_times": ["melt and quench on the learned potential PET-MAD-S 1.6 (with VASP's single points, to correct its pressure), 6 runs (98 to 103 atoms): 1,934 to 5,666 s each on 16 vCPUs (AMD EPYC, Intel Xeon).", "r²SCAN+rVV10 relaxation in VASP, 6 runs (98 to 103 atoms): 814 to 7,327 s each on 16 vCPUs (AMD EPYC, Intel Xeon).", "r²SCAN response to a field in VASP, 4 runs (98 atoms): 1,669 to 2,916 s each on 16 vCPUs (AMD EPYC, Intel Xeon).", "r²SCAN+rVV10 force constants in VASP, 4 runs (98 atoms): 1,502 to 1,772 s each on 16 vCPUs (AMD EPYC, Intel Xeon).", "r²SCAN+rVV10 elastic constants in VASP, 6 runs (98 to 103 atoms): 2,387 to 3,472 s each on 16 vCPUs (AMD EPYC, Intel Xeon).", "HSE06 levels in VASP, 4 runs (98 atoms): 177 to 350 s each on 16 vCPUs (AMD EPYC, Intel Xeon).", "r²SCAN optical spectrum in VASP, 4 runs (98 atoms): 1,720 to 3,541 s each on 16 vCPUs (AMD EPYC, Intel Xeon)."]}